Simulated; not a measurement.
{"formula": "BaFeCd2H8", "space_group": "P-3m1", "property": "orbital make-up of the electronic states", "method": {"name": "r²SCAN, with Löwdin's projections of the states", "program": "our DFT code", "known_error": "In our tests on 61 crystals, our DFT code and VASP agreed within 0.05 eV on a centre and 1 point on a share nine times in ten, but another choice of orbitals often changes a share by 10 to 60% of itself, and typically moves a centre by 0.1 eV, or by 0.3 for an early metal's d and 0.7 for a metal's p."}, "notes": ["Our DFT code projects the states on free atoms' orbitals, made orthogonal by Löwdin's method, and our own script averages over energy, so counts and shares are approximate.", "A shell's centre is the mean energy of the middle 80% of its filled states, over all its element's atoms, and its marks are the means around their 10% and 90% points. Its count includes its share of the bonds, so a formally empty shell has one too.", "In our tests against measurement (in arXiv:1505.05245 and arXiv:2007.11150), r²SCAN put the d states of Zn and Cd 1.6 to 3.2 eV too high.", "Energies are from the valence-band top, and states are counted down to −12 eV, or −17 for Ba 5p and Cd 4d. A shell may have gaps between its marks, so its centre is a mean and needn't be a level. Weight in a distant band can pull a mark far out, and the centre too.", "The shares of the highest filled and the lowest empty state are means over any states that are degenerate with them. Those within 0.3 eV can differ, since a flatter band nearby can outweigh that state.", "The rest of the states lies in shells that aren't named, such as most elements' outer s, or in no orbital, as between the atoms. Most metals' empty p shells aren't projected on, so their neighbours' counts and shares take in part of that weight.", "The empty d shell of Ba is projected on for the shares, and not for the counts.", "The d shell of Ba is wide enough to take in part of the neighbours' states, so its weight in the filled states can be too high.", "These states are calculated without spin–orbit coupling, which would split Ba 5p.", "The remaining notes are on the crystal's structure and ground state.", "The gap in r²SCAN is typically 20 to 30% too narrow, by our tests.", "r²SCAN puts the magnetic metals Cr, Fe and Co too low in energy beside many of their compounds, so this crystal's energy above the hull may be too high."], "values": {"filled_shells": {"Ba 5p": {"electrons_per_atom": 6.0, "centre_eV": -12.65, "lower_mark_eV": -12.8, "upper_mark_eV": -11.8}, "Fe 3d": {"electrons_per_atom": 7.3, "centre_eV": -0.91, "lower_mark_eV": -3.5, "upper_mark_eV": -0.1}, "Cd 4d": {"electrons_per_atom": 10.0, "centre_eV": -8.15, "lower_mark_eV": -8.6, "upper_mark_eV": -7.4}, "H 1s": {"electrons_per_atom": 1.4, "centre_eV": -3.48, "lower_mark_eV": -7.2, "upper_mark_eV": -1.6}}, "shares_within_0.3_eV_of_the_valence_band_top_percent": {"Fe 3d": 89, "H 1s": 4, "Ba 5d": 2, "Cd 4d": 1, "the rest": 4}, "shares_within_0.3_eV_of_the_conduction_band_bottom_percent": {"Ba 5d": 45, "Fe 3d": 38, "H 1s": 6, "the rest": 10}, "shares_of_the_highest_filled_state_percent": {"Fe 3d": 95, "H 1s": 1, "Cd 4d": 1, "the rest": 3}, "shares_of_the_lowest_empty_state_percent": {"Ba 5d": 45, "Fe 3d": 42, "H 1s": 4, "the rest": 9}}, "structure": {"cell": {"a": 4.698, "c": 6.891}, "sites": [["Ba", "1a", 0, 0, 0], ["Fe", "1b", 0, 0, 0.5], ["Cd", "2d", "1/3", "2/3", 0.3716], ["H", "2d", "1/3", "2/3", 0.094], ["H", "6i", 0.1504, 0.8496, 0.6421]], "relaxed_in": "r²SCAN", "starting_structure": "a calculated one from the Alexandria database"}, "ground_state": {"method": "r²SCAN", "program": "our DFT code", "energy_above_hull_meV_per_atom": 38, "magnetic_order": "none"}, "notes_on_the_results": {"notes": ["The highest energy at which Ba 5p holds most of the states is −12.45 eV, and the next band begins 3.35 eV above that."]}, "run_times": {"this_property": ["Our DFT code, r²SCAN single point with density of states, 2 runs (12 atoms, 144 k-points, 1,568-point k-mesh for the density of states): 8 to 12 s each on 16 vCPUs (Intel Xeon).", "Of these, the runs added for the analysis of the shells (methods run: r²SCAN) used 3.2 vCPU-minutes.", "Of these, the runs added for the analysis of the band edges (methods run: r²SCAN) used 2.1 vCPU-minutes.", "A calculation may also rest on runs that weren't added for it."]}}